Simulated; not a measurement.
{"formula": "(H3O)2H2P2O6", "space_group": "Pccn", "property": "orbital make-up of the electronic states", "method": {"name": "r²SCAN+rVV10, with Löwdin's projections of the states", "program": "our DFT code", "known_error": "In our tests on 61 crystals, our DFT code and VASP agreed within 0.05 eV on a centre and 1 point on a share nine times in ten, but another choice of orbitals often changes a share by 10 to 60% of itself, and typically moves a centre by 0.1 eV, or by 0.3 for an early metal's d and 0.7 for a metal's p."}, "notes": ["Our DFT code projects the states on free atoms' orbitals, made orthogonal by Löwdin's method, and our own script averages over energy, so counts and shares are approximate.", "A shell's centre is the mean energy of the middle 80% of its filled states, over all its element's atoms, and its marks are the means around their 10% and 90% points. Its count includes its share of the bonds, so a formally empty shell has one too.", "What a shell has below the lowest energy that is counted, as in the 2s bands of N, O and F, is left out, so its count can be short.", "Energies are from the valence-band top, and states are counted down to −12 eV. A shell may have gaps between its marks, so its centre is a mean and needn't be a level. Weight in a distant band can pull a mark far out, and the centre too.", "The shares of the highest filled and the lowest empty state are means over any states that are degenerate with them. Those within 0.3 eV can differ, since a flatter band nearby can outweigh that state.", "The rest of the states lies in shells that aren't named, such as most elements' outer s, or in no orbital, as between the atoms.", "The remaining notes are on the crystal's structure and ground state.", "In a crystal of molecules, the gap in r²SCAN+rVV10 was typically 35 to 45% narrower than by G₀W₀ in our tests."], "structure": {"cell": {"a": 6.407, "b": 11.337, "c": 9.377}, "sites": [["H", "8e", 0.0058, 0.2229, 0.0748], ["H", "8e", 0.1297, 0.0975, 0.4203], ["H", "8e", 0.147, 0.0523, 0.8562], ["H", "8e", 0.146, 0.531, 0.8362], ["P", "8e", 0.0808, 0.7387, 0.7046], ["O", "8e", -0.0042, 0.7095, 0.0671], ["O", "8e", -0.0045, 0.6825, 0.3288], ["O", "8e", 0.036, 0.6085, 0.7264], ["O", "8e", 0.2207, 0.0239, 0.4061]], "relaxed_in": "r²SCAN+rVV10", "starting_structure": "a measured one from the Crystallography Open Database"}, "values": {"filled_shells": {"H 1s": {"electrons_per_atom": 0.4, "centre_eV": -7.86, "lower_mark_eV": -9.0, "upper_mark_eV": -5.2}, "P 3p": {"electrons_per_atom": 1.5, "centre_eV": -5.33, "lower_mark_eV": -8.8, "upper_mark_eV": -1.8}, "O 2p": {"electrons_per_atom": 5.0, "centre_eV": -3.69, "lower_mark_eV": -8.2, "upper_mark_eV": -1.1}}, "shares_within_0.3_eV_of_the_valence_band_top_percent": {"O 2p": 75, "P 3p": 10, "H 1s": 1, "the rest": 15}, "shares_within_0.3_eV_of_the_conduction_band_bottom_percent": {"P 3p": 32, "H 1s": 21, "O 2p": 14, "the rest": 32}, "shares_of_the_highest_filled_state_percent": {"O 2p": 75, "P 3p": 10, "the rest": 14}, "shares_of_the_lowest_empty_state_percent": {"H 1s": 47, "P 3p": 8, "O 2p": 6, "the rest": 39}}, "ground_state": {"method": "r²SCAN+rVV10", "program": "our DFT code", "energy_above_hull_meV_per_atom": 39, "magnetic_order": "none"}, "notes_on_the_results": {"notes": ["The remaining notes are on the crystal's structure and ground state.", "Its volume ends 6% smaller than in the measured structure from which it began. The calculation leaves out thermal and zero-point expansion."]}, "run_times": {"this_property": ["Our DFT code, r²SCAN+rVV10 single point with density of states (72 atoms, 36 k-points, 270-point k-mesh for the density of states): 2.6 min on 16 vCPUs (Intel Xeon)."]}}